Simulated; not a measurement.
{"formula": "CuMn3I8", "space_group": "C2/m", "property": "relaxed structure and formation energy", "method": {"name": "r²SCAN+U+rVV10 (U = 1.7 eV on Mn)", "program": "our DFT code", "known_error": "On oxides and halides with a U in our tests, it missed measured formation enthalpies by 0.03 eV per atom and volumes by 2% on average. Its competing phases and elements may have used any of our builds. Put on one zero, their energies agreed within 0.13 meV per atom in nine of ten, but about one magnetic run in fifty ended in another state."}, "notes": ["A learned potential took the relaxation's first steps, and DFT finished it. No distortion of lower symmetry was looked for, except any that an order of spins or orbitals brings, so the crystal may be unstable against one.", "The values with spin–orbit coupling rest on a further run, with no atom moved and the spins started along c. All the others leave it out. In our tests on six compounds, our DFT code and VASP differed by 0.01 eV per atom on average in the coupling's effect on the formation energy.", "The hull is built from a list of measured and predicted phases of these elements, in the same method. Most of those were relaxed by a learned potential and then loosely by DFT, which in a few left the potential's cell as it was.", "The energies of the metals with a U, and of O₂, F₂ and Cl₂, each have a shift that is fitted to measured formation enthalpies.", "The states at the Fermi level are averaged over about 0.1 eV.", "A label such as Mn1 counts that element's sites, in the structure's order.", "The formation energy is relative to fcc Cu, Mn's fitted energy and solid I₂.", "Our list of phases has no other structure of this formula, so none was compared.", "r²SCAN binds monovalent Cu in halides too weakly against divalent Cu and the metal, by 0.3 to 0.5 eV for each Cu atom in our tests against measurement. So it makes the real CuCl, CuBr and CuI unstable, and halides with less Cu too stable.", "r²SCAN+U+rVV10 can choose the wrong magnetic order, or give one to a crystal that really has none."], "caution": "Some of these results are doubtful; see the notes after them.", "values": {"formation_energy_eV_per_atom": -0.648, "energy_above_hull_meV_per_atom": 31, "band_gap_eV": 0.0, "states_at_fermi_level_per_eV_per_atom": 0.23, "unenhanced_sommerfeld_coefficient_mJ_per_K2_per_mol_of_atoms": 0.55, "density_g_per_cm3": 5.23, "volume_Å3_per_atom": 32.89, "magnetic_order": "ferrimagnetic", "kind_of_order_is_decided_in_this_method": false, "net_moment_μB_per_formula_unit": 14.0, "formation_energy_with_spin_orbit_eV_per_atom": -0.634, "band_gap_with_spin_orbit_eV": 0.0, "states_at_fermi_level_with_spin_orbit_per_eV_per_atom": 0.26, "dimensions_of_bonding": 2, "is_polar": false, "nearest_neighbours_Å": {"Cu–I": 2.69, "Mn–I": 2.87}, "neighbours": {"Cu": "6 I (2 at 2.69 and 4 at 2.91 Å) [CuI₆ octahedron]", "Mn1": "6 I at 2.90 Å [MnI₆ octahedron]", "Mn2": "6 I (2 at 2.87, 2 at 2.91 and 2 at 2.93 Å) [MnI₆ octahedron, angles 86 to 94°]", "I1": "1 Cu at 2.69 Å and 2 Mn at 2.93 Å", "I2": "3 Mn (1 at 2.90 and 2 at 2.91 Å)", "I3": "2 Mn at 2.87 and 2.90 Å and 1 Cu at 2.91 Å"}, "lowest_mixture_of_other_formulas": [{"formula": "MnI2", "space_group": "P-3m1", "share_of_atoms": 0.75, "formation_energy_eV_per_atom": -0.848, "structure_is_from": "the Materials Project"}, {"formula": "Cu3I4", "space_group": "P-43m", "share_of_atoms": 0.194, "formation_energy_eV_per_atom": -0.217, "structure_is_from": "OQMD"}, {"formula": "I2", "share_of_atoms": 0.056}], "energy_above_that_mixture_meV_per_atom": 31}, "structure": {"cell": {"a": 14.089, "b": 8.248, "c": 8.341, "beta": 125.48}, "sites": [["Cu", "2a", 0, 0, 0], ["Mn", "2b", 0, 0.5, 0], ["Mn", "4e", 0.25, 0.25, 0], ["I", "4i", 0.2341, 0, 0.2329], ["I", "4i", 0.2476, 0, 0.7522], ["I", "8j", 0.0002, 0.2509, 0.7555]], "relaxed_in": "r²SCAN+U+rVV10 (U = 1.7 eV on Mn)", "before_relaxation": {"source": "a calculated one from the Alexandria database", "space_group": "C2/m", "cell": {"a": 14.05, "b": 8.28, "c": 8.904, "beta": 123.26}, "sites": [["Cu", "2a", 0, 0, 0], ["Mn", "2b", 0, 0.5, 0], ["Mn", "4e", 0.25, 0.25, 0], ["I", "4i", 0.2324, 0, 0.2114], ["I", "4i", 0.2542, 0, 0.7723], ["I", "8j", 0.009, 0.2544, 0.7801]]}}, "notes_on_the_results": {"notes": ["Through its 6 I, Cu shares edges with 6 Mn. Through its 6 I, each Mn shares edges with 2 Cu and 4 Mn.", "The strongest bonds, judged by their lengths, form layers, and the shortest contact between those is I–I at 4.15 Å.", "The magnetic order is undecided, since the lowest states are too close to rank with confidence.", "Occupations of the d shells' natural orbitals, out of 1 for each spin, with U = 1.7 eV on Mn: Mn1, majority 1.00 × 3, 0.99 × 2 and minority 0.12, 0.11, 0.02 × 3; Mn2, majority 1.00 × 4, 0.99 and minority 0.12, 0.11, 0.02 × 3.", "The electrons with a U may settle in several states, and this is the lowest that a search found in this cell.", "Its Fermi level lies about 0.4 eV below a gap of about 2.1 eV, with 1 hole between them for every 12 atoms.", "The crystal comes out as a metal with its U, which suits insulators: a U favours moments, and an order of charges or orbitals that would open a gap can be missed."]}, "run_times": {"relaxation_and_ground_state": ["The learned potential PET-OMat, first guess at the structure, which DFT may not use (12 atoms): 14 s on 4 vCPUs (Intel Xeon).", "Our DFT code, r²SCAN+U+rVV10 single point, 4 runs (12 atoms, spin-polarised): from 13 s (16 k-points, light settings) to 31 s (24 k-points) on 4 vCPUs (Intel Xeon), summing to 86 s.", "Our DFT code, r²SCAN+U+rVV10 single point, 24 runs (spin-polarised, light settings): from 7 s (12 atoms, 48 k-points) to 73 s (24 atoms, 24 k-points) on 16 vCPUs, summing to 6.5 min.", "Our DFT code, r²SCAN+U+rVV10 search for the lowest filling of the orbitals, 2 runs (12 atoms, 9 k-points, spin-polarised, light settings): 45 s to 8.3 min each on 4 vCPUs (Intel Xeon).", "Our DFT code, r²SCAN+U+rVV10 relaxation, 6 runs (spin-polarised): from 24 s (12 atoms, 105 k-points, 2 steps) to 3.3 min (24 atoms, 108 k-points, 4 steps) on 16 vCPUs (Intel Xeon), summing to 9.1 min.", "Our DFT code, r²SCAN+U+rVV10 single point with band energies, 2 runs (12 atoms, 6×6×6 k-mesh, spin-polarised): 33 s (bands at 17 k-points) and 60 s (bands at 150 k-points) on 16 vCPUs.", "Our DFT code, r²SCAN+U+rVV10 single point with density of states (12 atoms, 48 k-points, 384-point k-mesh for the density of states, spin-polarised): 28 s on 16 vCPUs (Intel Xeon).", "Our DFT code, r²SCAN+U+rVV10+SOC single point with density of states (12 atoms, 48 k-points, 384-point k-mesh for the density of states): 1.8 min on 16 vCPUs (Intel Xeon).", "Together these used 5.9 vCPU-hours."]}}